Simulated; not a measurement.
{"title": "Sb in place of As, by its depth in InAs(111)B-2×2", "sort": "surface segregation", "process": "epitaxy on InAs from the vapour, or its doping, pretreatment or contamination", "equation": "Sb (deep) + As (shallow) → Sb (shallow) + As (deep)", "surface": "InAs(111)B-2×2: one As trimer and one rest atom in each 2×2 unit. It is clean.", "series": [{"series": "surface segregation, as the crystal changes (dopant: Sb; its sublattice: anion sites; face: (111)B-2×2; cover: none)", "what_changes": "the crystal", "here": "InAs"}, {"series": "surface segregation, as the face changes (dopant: Sb; its sublattice: anion sites; crystal: InAs; cover: none)", "what_changes": "the face", "here": "(111)B-2×2"}, {"series": "surface segregation, as the dopant changes (its sublattice: anion sites; crystal: InAs; face: (111)B-2×2; cover: none)", "what_changes": "the dopant", "here": "Sb"}], "method": {"slab": "The slab has 10 atomic layers, and was built at the bulk's r²SCAN+rVV10 lattice constants. Its lowest two layers are held, as is the underside's ending of H on three dangling bonds in four and AsH₃ on the fourth. The top's reconstruction and cover were chosen, and weren't tested against others. The dopant was relaxed from the lattice's sites. No other form, such as an interstitial, was searched for. For this record DFT relaxed all but the 45 held atoms of the slab's 150 (In₆₀SbAs₇₁H₁₈), in a periodic cell of 14.90 by 14.90 Å at 60° (1.92 nm²) that is 32.5 Å high.", "dft": "Plane-wave PAW DFT in our DFT code, with a cutoff of 510 eV (around which the plane waves fade out), a 2×2 mesh of k-points shifted from Γ by 0.5 and 0.5 of a step, Gaussian smearing of 0.02 eV and a dipole correction. Structures were converged on r²SCAN+rVV10's own forces, to 0.03 eV/Å unless a doubt says otherwise, by our optimiser, in which a learned potential only chooses the next point. Each energy is then a single point with a search for lower electronic states, magnetic ones included. The values in HSE06-D3(BJ), rev-vdW-DF2, RPBE and ωB97M-V are such single points on r²SCAN+rVV10's structures, and not those methods' own minima or saddles. RPBE has no dispersion term, so can put a state that dispersion binds, as it does a large adsorbed molecule, far too high.", "search": "Each slab was relaxed by DFT from the built lattice, with no search for rebuilt forms, so a lower form may exist."}, "known_errors": ["This sort of step missed our check against measurements. Against 6 measured segregation enthalpies on Si(001) and Ge(001), r²SCAN+rVV10 was off by 0.29 eV on average (53% of their mean size), and too low in 4. On the same structures the error was 0.30 eV (53%) in HSE06-D3(BJ), 0.26 eV (47%) in rev-vdW-DF2, 0.28 eV (51%) in RPBE. Of 9 differences over 0.3 eV between those cases, r²SCAN+rVV10 had the right sign in 8, and was off by 0.39 eV (72%) on average. The references are all one laboratory's, from growth that may not have reached equilibrium, and no compound was checked.", "On our structures, mostly of non-metals, VASP's single points repeated 133 of r²SCAN+rVV10's barriers to 0.008 eV on average (1% of their mean size), and 159 reaction energies to 0.012 eV (1%). A finer k-mesh moved such values by under 0.01 eV on average (under 1%), and by 0.17 eV at most.", "Segregation energies can depend more on the k-mesh than that average, where the dopant gives a carrier. A dopant can also give its carrier to the surface's own states, and its energy then needn't have levelled off by the deep reference's layer.", "Energies are electronic ones, extrapolated to no smearing, with no zero-point, thermal or entropy terms and no spin–orbit coupling. They hold for this slab and coverage, and the slab's size wasn't varied for this case."], "values": [{"quantity": "segregation energy to an adatom's place", "definition": "The neutral slab's energy with the Sb atom there, less that with it in the fifth atomic layer, so it's negative where the shallower site is favoured. There is one Sb atom to 192 Å² of the face, so neither state is the dilute bulk's. Where a layer has several such sites, the lowest counts.", "eV": {"r²SCAN+rVV10": -0.43, "HSE06-D3(BJ)": -0.33, "rev-vdW-DF2": -0.4, "RPBE": -0.46}, "agreement": "The slab's 3 methods with dispersion agree on the sign, and span 0.10 eV, or 23% of r²SCAN+rVV10's value. RPBE, without dispersion, has the same sign as r²SCAN+rVV10."}, {"quantity": "segregation energy to the top atomic layer (a site that bears an adatom)", "definition": "As for the value before, at this site.", "eV": {"r²SCAN+rVV10": -0.11, "HSE06-D3(BJ)": -0.08, "rev-vdW-DF2": -0.08, "RPBE": -0.09}, "agreement": "The slab's 3 methods with dispersion agree on the sign, and span 0.03 eV, or 27% of r²SCAN+rVV10's value. RPBE, without dispersion, has the same sign as r²SCAN+rVV10."}, {"quantity": "segregation energy to the top atomic layer (a threefold site)", "definition": "As for the value before, at this site.", "eV": {"r²SCAN+rVV10": -0.23, "HSE06-D3(BJ)": -0.2, "rev-vdW-DF2": -0.22, "RPBE": -0.19}, "agreement": "The slab's 3 methods with dispersion agree on the sign, and span 0.03 eV, or 13% of r²SCAN+rVV10's value. RPBE, without dispersion, has the same sign as r²SCAN+rVV10."}, {"quantity": "segregation energy to the third atomic layer", "definition": "As for the value before, at this site.", "eV": {"r²SCAN+rVV10": -0.03, "HSE06-D3(BJ)": -0.02, "rev-vdW-DF2": -0.02, "RPBE": -0.03}, "agreement": "The slab's 3 methods with dispersion agree on the sign, and span 0.01 eV."}], "states": {"about": "All of these are r²SCAN+rVV10's, unless a key names another method. An atom's number is its place in the cell, and a bonded neighbour is any atom within about 1.3 times the sum of the covalent radii, which at a saddle can be a mere contact. Bader's charges are left out where their basins were doubtful, and on a slab with covalent bonds between like atoms, where their signs can mislead. Löwdin's are on another scale, and are too positive by the electrons that their orbitals miss, as their mean shows. A slab's gap and edges are those of the whole thin slab at its k-points, surface states and underside included, so they aren't the material's own. Those points omit Γ, so they can overstate even the slab's gap, and serve only to compare states. The dipole is the whole cell's, and is positive where its positive end is on top.", "each": [{"state": "Sb in an adatom's place", "formula": "In₆₀SbAs₇₁H₁₈", "forms_relaxed_by_dft": 1, "bonded_neighbours_Å": {"Sb147": "As7 2.63, As146 2.68, As145 2.68"}, "loewdin_charges_e": {"Sb147": 0.29, "mean of all atoms": 0.02}, "gap_eV": {"r²SCAN+rVV10": 1.22, "HSE06-D3(BJ)": 1.5}, "band_edges_from_the_vacuum_eV": {"r²SCAN+rVV10": {"highest_filled": -5.34, "lowest_empty": -4.12}, "HSE06-D3(BJ)": {"highest_filled": -5.49, "lowest_empty": -3.99}}, "dipole_e_Å": -1.58, "positions_Å": "As7 8.74 6.37 23.89; As145 9.31 2.88 26.19; As146 11.47 4.13 26.19; Sb147 9.21 5.56 26.35"}, {"state": "Sb in the top atomic layer (a site that bears an adatom)", "formula": "In₆₀SbAs₇₁H₁₈", "forms_relaxed_by_dft": 1, "bonded_neighbours_Å": {"Sb7": "As147 2.64, In18 2.78, In19 2.85, In21 2.85"}, "loewdin_charges_e": {"Sb7": 0.11, "mean of all atoms": 0.02}, "gap_eV": {"r²SCAN+rVV10": 1.22, "HSE06-D3(BJ)": 1.51}, "band_edges_from_the_vacuum_eV": {"r²SCAN+rVV10": {"highest_filled": -5.38, "lowest_empty": -4.15}, "HSE06-D3(BJ)": {"highest_filled": -5.53, "lowest_empty": -4.02}}, "dipole_e_Å": -1.62, "positions_Å": "Sb7 8.74 6.37 24.04; In18 9.97 4.25 22.71; In19 5.97 6.26 23.38; In21 10.22 8.71 23.37; As147 9.33 5.35 26.41"}, {"state": "Sb in the top atomic layer (a threefold site)", "formula": "In₆₀SbAs₇₁H₁₈", "forms_relaxed_by_dft": 1, "bonded_neighbours_Å": {"Sb5": "In15 2.79, In19 2.79, In17 2.79"}, "loewdin_charges_e": {"Sb5": -0.05, "mean of all atoms": 0.02}, "gap_eV": {"r²SCAN+rVV10": 1.22, "HSE06-D3(BJ)": 1.51}, "band_edges_from_the_vacuum_eV": {"r²SCAN+rVV10": {"highest_filled": -5.37, "lowest_empty": -4.14}, "HSE06-D3(BJ)": {"highest_filled": -5.52, "lowest_empty": -4.01}}, "dipole_e_Å": -1.61, "positions_Å": "Sb5 4.97 4.30 24.92; In15 6.13 2.29 23.38; In17 2.64 4.30 23.37; In19 6.13 6.31 23.38"}, {"state": "Sb in the third atomic layer", "formula": "In₆₀SbAs₇₁H₁₈", "forms_relaxed_by_dft": 2, "bonded_neighbours_Å": {"Sb31": "In41 2.78, In43 2.78, In45 2.79, In19 2.84"}, "loewdin_charges_e": {"Sb31": -0.02, "mean of all atoms": 0.02}, "gap_eV": {"r²SCAN+rVV10": 1.21, "HSE06-D3(BJ)": 1.49}, "band_edges_from_the_vacuum_eV": {"r²SCAN+rVV10": {"highest_filled": -5.36, "lowest_empty": -4.15}, "HSE06-D3(BJ)": {"highest_filled": -5.51, "lowest_empty": -4.02}}, "dipole_e_Å": -1.62, "positions_Å": "In19 6.09 6.24 23.59; Sb31 6.21 6.45 20.76; In41 7.40 4.20 19.63; In43 3.67 6.37 19.62; In45 7.51 8.71 19.78"}, {"state": "Sb in the fifth atomic layer", "formula": "In₆₀SbAs₇₁H₁₈", "forms_relaxed_by_dft": 2, "bonded_neighbours_Å": {"Sb57": "In67 2.78, In71 2.78, In69 2.78, In45 2.80"}, "loewdin_charges_e": {"Sb57": 0.0, "mean of all atoms": 0.02}, "gap_eV": {"r²SCAN+rVV10": 1.19, "HSE06-D3(BJ)": 1.48}, "band_edges_from_the_vacuum_eV": {"r²SCAN+rVV10": {"highest_filled": -5.35, "lowest_empty": -4.16}, "HSE06-D3(BJ)": {"highest_filled": -5.51, "lowest_empty": -4.03}}, "dipole_e_Å": -1.62, "positions_Å": "In45 7.45 8.60 19.98; Sb57 7.44 8.60 17.18; In67 8.75 6.36 16.19; In69 4.86 8.60 16.13; In71 8.75 10.85 16.19"}]}, "run_times": ["r²SCAN+rVV10 relaxation in our DFT code, with the learned potential PET-MAD choosing the steps, 7 runs (150 atoms): 158 to 259 s each on 32 vCPUs (AMD EPYC, Intel Xeon).", "r²SCAN+rVV10 single point in our DFT code, with a search for lower electronic states, 7 runs (150 atoms): 189 to 309 s each on 32 vCPUs (AMD EPYC, Intel Xeon).", "rev-vdW-DF2 single point in our DFT code, with a search for lower electronic states, 5 runs (150 atoms): 129 to 173 s each on 32 vCPUs (AMD EPYC).", "RPBE single point in our DFT code, with a search for lower electronic states, 5 runs (150 atoms): 118 to 249 s each on 32 vCPUs (AMD EPYC, Intel Xeon).", "HSE06-D3(BJ) single point in our DFT code, with a search for lower electronic states, 5 runs (150 atoms): 64 to 72 s each on one H100.", "ωB97M-V single point in our DFT code, with a search for lower electronic states, 4 runs (150 atoms): 229 to 233 s each on one H100."]}